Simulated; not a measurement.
{"step": "Ti(HBr)(NH)Br* → Ti(NH)Br* + HBr*", "face": "TiN(100)", "about": "Part of a network of reactions for the thermal atomic layer deposition of TiN on itself. The slab was cut from the crystal at rev-vdW-DF2's lattice (a = 4.230 Å), and is 6.4 Å thick, with its lowest 50% of atoms held and N and Ti outermost. In rev-vdW-DF2 it had the lowest surface energy of 6 endings with the film's own formula, of 6 low-index faces that aren't polar, each in its smallest cell. In rev-vdW-DF2's tests of this slab with Cl, CO and an adatom, a finer k-mesh than the energies' moved an energy of adsorption by up to 0.03 eV (1.4%), a wider cell (where the site was the same) by 0.010 eV (0.5%), and more held layers by 0.12 eV (6.2%), where the percentages are of those energies' mean size. Its low work function can bring the program's warning of density in the vacuum, but 7.5 Å more vacuum moved the energies of NH₃, NH₂ and Br by under 0.001 eV (0.1% of their binding). Vibrations are taken on a rigid slab, so by the reduced mass the stretch of a bond to one of its N, other than H's, can be a quarter or more too low.", "method": "Plane-wave PAW DFT in our DFT code. rev-vdW-DF2 made the structures and vibrations, from starts that learned potentials proposed, and r²SCAN+rVV10, optB88-vdW and RPBE are single points on those structures. optB88-vdW is close kin to rev-vdW-DF2, so their agreement shows little, and RPBE has no dispersion, so it binds large fragments too weakly. A star marks what is adsorbed. Each fragment is alone in its cell on a clean face, where a film that grows is crowded and rough. Energies are electronic, with no zero-point energy unless they say so. The slab is Ti48N48, with its lowest 48 atoms held, in a cell of 1.07 nm² by 25 Å, with a dipole correction. Its k-mesh is 2×2 shifted for structures and 3×3 for energies, which are extrapolated from a Gaussian smearing of 0.2 eV. Each energy had a search for lower electronic states. rev-vdW-DF2's also tested for a magnet, and the other methods have spin only where it found one. Wavenumbers are with the slab held still, so by the reduced mass the stretch of a bond to one of its atoms is too low, by up to about half where that atom is much the lighter. Reactants and products are each at their lowest found, and apart, from runs that aren't among those timed here. Atoms count as bonded within 1.22 times the sum of their covalent radii plus 0.1 Å, and hollows of different stacking aren't told apart.", "search": "The learned potential PET-MAD began 18 scans and 40 guesses with the bonds half made, and refined the lowest, which it also tried at 24 other places. Another learned potential climbed from 32 copies of the lowest tops. DFT tried 3 of the lowest paths, and a lower one may exist. Moves between sites and conformers are taken to be faster than the step. One calculator jumped between all these structures, which is the likely cause of any warning on its trajectory's energy.", "known_errors": ["Against 15 barriers of small molecules on Ru, Rh, Ir and NiAl, derived from measurements (three are those of functionals that match molecular beams, one of them RPBE), the mean absolute error was 0.41 eV (46% of the mean size) in rev-vdW-DF2, 0.50 (55%) in r²SCAN+rVV10, 0.35 (39%) in optB88-vdW and 0.16 (18%) in RPBE. On average rev-vdW-DF2 put the 7 from the gas 0.56 eV (77%) too low, the 5 splittings on the surface 0.29 eV (31%) too low and the 3 recombinations 0.28 eV (22%) too high. In rev-vdW-DF2, 29 differences between them of over 0.2 eV (0.87 on average) were 58% off, and 86% had the right sign. So rev-vdW-DF2 missed our pass mark (0.2 eV and 25%, with differences under 50% off and 85% right in sign). RPBE met it. Trends between faces are barely tested. No measured case had a halogen, a precursor or a large ligand, or was on Mo or a silicide.", "In all 26 whole reactions that were checked against tabulated enthalpies (of metal halides, carbonyls and RuO₄), all four methods put the way from the gaseous precursor to the film too far uphill, by a mean 1.6 to 1.9 eV a molecule (47% to 57% of the mean size). Their spread doesn't show this error, and how it's shared among the steps is unknown.", "A random 162 steps were searched again on PET-MAD alone, about three times as hard and from another seed. In rev-vdW-DF2 its top was over 0.1 eV lower (about 14% of a typical barrier) in 24, and that much higher in 11. Only 10 of the lower ones were converged saddles that lead to the products, and those were at most 0.5 eV lower.", "As a test of the program alone, VASP made r²SCAN+rVV10 single points on the same structures for 1099 steps of smaller fragments without spin. Its barriers differed from our DFT code's by a mean 0.004 eV (0.6% of their mean size), and by at most 0.03."], "outcome": "The top is a saddle that was converged on DFT's forces, with a negative curvature along its mode. DFT relaxations from its two sides gave the structures before and after it. Those could stop at 0.05 eV/Å, so either may be a shelf and no true minimum.", "top_above_the_reactants_eV": {"rev-vdW-DF2": 0.13, "r²SCAN+rVV10": 0.04, "optB88-vdW": 0.14, "RPBE": 0.13, "range": "0.10 eV, 91% of their mean size (0.10 eV without RPBE)"}, "rates": {"about": "By transition-state theory, at kT/h over the highest in free energy of the top and the two sides, with no tunnelling, diffusion or count of equivalent paths. Where two fragments meet, a constant is per site, and is to be multiplied by both coverages. The adsorbate's atoms vibrate harmonically on a rigid slab, with imaginary modes and those under 50 cm⁻¹ raised to that, which understates the entropy of what is loosely bound.", "°C": [200, 300, 400], "forward": {"rev-vdW-DF2_zero_point_change_to_the_top_eV": 0.02, "rev-vdW-DF2_prefactor_over_the_top_at_300_°C_per_s": "3.7e+12", "log10_rate_constant_per_s": {"rev-vdW-DF2": [11.0, 11.3, 11.5], "r²SCAN+rVV10": [11.9, 12.0, 12.1], "optB88-vdW": [10.9, 11.2, 11.4], "RPBE": [11.0, 11.3, 11.5], "range": [1.0, 0.8, 0.7], "range_without_RPBE": [1.0, 0.8, 0.7]}}}, "in_rev-vdW-DF2": {"apart": {"Ti(HBr)(NH)Br*": "Ti to 1 N and 4 Ti; Br to 1 Ti; N to 1 Ti", "Ti(NH)Br*": "Ti to 1 N and 4 Ti; Br to 1 Ti; N to 1 Ti"}, "along_the_path": {"before": {"eV_against_the_top_on_the_structures_mesh": -0.04, "parting_Ti1–Br2_Å": 2.82, "bonded": "Ti to 1 N and 4 Ti; Br to 1 Ti; N to 1 Ti"}, "top": {"eV_against_the_top_on_the_structures_mesh": 0.0, "parting_Ti1–Br2_Å": 3.45, "bonded": "Ti to 1 N and 4 Ti; Br to 1 Ti; N to 1 Ti"}, "after": {"eV_against_the_top_on_the_structures_mesh": -0.23, "parting_Ti1–Br2_Å": 4.68, "bonded": "Ti to 1 N and 4 Ti; Br to 1 Ti (×2); N to 1 Ti"}}, "at_the_top": {"bonds_to_the_slab_Å": {"Ti1–N(s)": [1.92], "Ti1–Ti(s)": [2.82, 2.95, 3.08, 3.09], "Br4–Ti(s)": [2.95], "N5–Ti(s)": [2.09]}, "own_bonds_Å": {"Br2–H3": 1.49, "Ti1–Br4": 2.56, "Ti1–N5": 1.81, "N5–H6": 1.02}, "bader_charge_e": -0.29, "bader_charges_e": {"Ti1": 1.42, "Br2": -0.28, "H3": 0.19, "Br4": -0.65, "N5": -1.33, "H6": 0.36}, "work_function_eV": {"clean": 3.17, "with_it": 3.61}, "d_band_centre_of_the_bonded_atoms_when_clean_eV": 0.79, "moment_of_the_cell_μB": 0.75, "largest_move_of_a_slab_atom_Å": 0.22, "wavenumbers_cm-1": "27i 35 38 55 68 92 113 160 216 300 389 405 440 445 545 744 1952 3437", "structure_Å": "Ti1 0.00 0.00 1.95; Br2 3.26 -0.11 3.05; H3 2.30 -1.24 3.15; Br4 0.42 -2.36 2.86; N5 -0.29 1.78 2.13; H6 -0.40 2.60 2.73; Ti(s) -2.05 -0.52 -0.11; Ti(s) 0.55 -2.25 -0.08; Ti(s) -0.31 2.06 0.05; Ti(s) 2.28 0.34 -0.10; N(s) 0.11 -0.09 0.04"}}, "notes": ["HBr* has no energy, as it relaxed to Br* + H*."], "doubts": ["Some of these results are doubtful; see the notes after them."], "notes_on_the_results": {"doubts": ["No minimum was found for HBr on this face, so the barrier leaves out the products. With HBr as a gas they lie 0.45 eV above the reactants in rev-vdW-DF2, and 0.32 eV above this top, so freeing it takes at least that much more."]}, "run_times": ["a search for a fragment's poses with the learned potential PET-MAD (102 atoms): 563 s on 16 vCPUs (AMD EPYC).", "a search for a step's saddles with the learned potential PET-MAD (102 atoms): 1,710 s on 16 vCPUs (Intel Xeon).", "rev-vdW-DF2 search for a saddle and its ends in our DFT code, with the learned potential PET-MAD choosing the steps (102 atoms): 1,128 s on 16 vCPUs (AMD EPYC).", "rev-vdW-DF2 relaxation of a slab in our DFT code (96 atoms): 72 s on 16 vCPUs (Intel Xeon).", "rev-vdW-DF2 single point on a slab in our DFT code, with a search for lower electronic states, 2 runs (96 atoms): 53 to 339 s each on 16 vCPUs (AMD EPYC, Intel Xeon).", "r²SCAN+rVV10 single point on a slab in our DFT code, with a search for lower electronic states (96 atoms): 141 s on 16 vCPUs (AMD EPYC).", "optB88-vdW single point on a slab in our DFT code, with a search for lower electronic states (96 atoms): 53 s on 16 vCPUs (AMD EPYC).", "RPBE single point on a slab in our DFT code, with a search for lower electronic states (96 atoms): 125 s on 16 vCPUs (Intel Xeon).", "searches for saddles and their ends with a learned potential, and not DFT (102 atoms): 38 s on one shared H100.", "rev-vdW-DF2 single point on a slab in our DFT code, with a search for lower electronic states (102 atoms): 176 s on 32 vCPUs (AMD EPYC).", "r²SCAN+rVV10 single point on a slab in our DFT code, with a search for lower electronic states (102 atoms): 269 s on 32 vCPUs (AMD EPYC).", "optB88-vdW single point on a slab in our DFT code, with a search for lower electronic states (102 atoms): 362 s on 32 vCPUs (Intel Xeon).", "RPBE single point on a slab in our DFT code, with a search for lower electronic states (102 atoms): 135 s on 32 vCPUs (AMD EPYC).", "rev-vdW-DF2 force constants of an adsorbate by finite differences in our DFT code (102 atoms): 1,003 s on 16 vCPUs (AMD EPYC)."]}